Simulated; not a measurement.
{"material": "Gd₃Si₅ on InGaAs₂(110)", "family": "semiconductors under one contact", "design": {"semiconductor": "InGaAs2", "face": "(110)", "contact": "Gd3Si5"}, "name": "Gd₃Si₅ on InGaAs₂(110)", "semiconductor": "InGaAs2", "semiconductor_face": "(110)", "contact": "Gd3Si5", "contact_structure": "AlB₂ type with ordered vacancies", "contact_space_group": "P-62m", "spin": "none, so any magnetic order is left out", "terminating_element": null, "segregated_element": null, "method": "Periodic cells of alternating semiconductor and contact, each with two interfaces and its own orientation of the contact, which takes the strain. The learned potential PET-MAD chose each cell's endings and arrangement. Our DFT code then relaxed all but the semiconductor's middle in r²SCAN (PAW, 480 eV). A barrier joins r²SCAN's Fermi level to the bulk's HSE06 band edges through the electrostatic potential in that middle, with spin–orbit coupling in the valence edge. It and the interface energy are means of the cell's two interfaces. The interface energy is against the bulk semiconductor and the strained contact, whose strain energy is the learned potential's, at the chemical potentials given, which are in the middle of any range that is left free, and against the pure element for any added atoms. That with no reservoir has each cell at the potentials that favour it least, of those that the two crystals allow with the difference between the two mixed elements held as given. A relaxation has settled once its forces are under 0.12 eV/Å and the next step promises under 0.03 eV, or once they are under 0.35 eV/Å and two steps have gained under 0.03 eV.", "check_against_measurements": {"summary": "The calculated electron barriers were compared with 84 published values, for cleanly laid metals and a few silicides on 16 semiconductors, and their difference between two semiconductors under one contact was 0.42 eV off (root mean square), or 0.38 eV without two partly finished cases. Diamond, SiC, GaN and ZnO were then set aside, as their barriers had been 0.6 to 1.2 eV off in separate checks of changing the contact, and on the other eleven it was 0.30 eV off, against 0.58 eV for predicting none, with barriers that were 0.16 eV too low on average, and nearly 0.4 eV on ZnS, ZnTe and CdTe. The difference between two contacts on one III–V crystal was worse than predicting none, and so was that between two nitrides or other such compounds on Si or Ge. On Ge, counting a later comparison, six of the seven contacts that were calculated under 0.35 eV measure 0.49 to 0.60. The ordered alloys, InAs, GaSb, AlSb, AlP, BP, BAs, BeTe, CdSe, the polar faces of CdS, compound contacts on any of these but Si and Ge, hole barriers, interface energies and the effect of changing the face are unchecked.", "properties": {"electron barrier": {"bar": "missed, with an error in a change of 0.42 eV, against a bar of 0.40 and 1.50 for predicting no change, once two partly finished cases are counted", "least_change_taken_as_resolved": "0.45 eV"}}, "failed": {"a barrier's change between two contacts on one III–V crystal": "an error in a change of 0.22 eV, against a bar of 0.40 and 0.17 for predicting no change", "a barrier's change between two nitrides or other such compounds on Si or Ge": "an error in a change of 0.36 eV, against a bar of 0.40 and 0.26 for predicting no change"}}, "known_limit": "Where our DFT code holds a lanthanide's 4f shell in the core, it uses pslibrary's PAW files with an added f projector. That projector was set by agreement with VASP, so a repeat in VASP isn't wholly independent.", "notes": ["arsenic's chemical potential is against its layers as r²SCAN relaxed them, which lie much further apart than in grey arsenic", "the 4f electrons of Gd are held in the core, as for a trivalent atom", "every interface is clean and at 0 K; the search lets the outer 3 to 4 Å of each crystal mix, which for a reactive metal can take up most or all of the contact, as that may be only 11 Å thick", "the search is short and can miss the lowest arrangement, and the barriers have no image lowering or band bending", "the k-mesh is shifted to leave out the zone's centre, so states at a band's very edge aren't sampled; a negative barrier means that the Fermi level lies in the band, and its size is rough", "VASP supplied the band edges' small steps from the k-mesh to the true extrema, and the spin–orbit shift", "the learned potential was given Y in place of Gd", "the two mixed elements' chemical potentials differ as the energies of formation of InAs and GaAs do, or as nearly as the contact allows", "InGaAs₂ is an ordered crystal, which stands for the alloy with equal parts"], "caution": "Some of these results are doubtful; see the notes after them.", "electron_barrier_eV": -0.05, "hole_barrier_eV": 0.57, "hse06_band_gap_eV": 0.52, "interface_energy_J_per_m2": -0.17, "interface_energy_with_no_reservoir_J_per_m2": 0.5, "values_are": "means over the cells", "cells_without_a_result": 0, "barrier_standard_error_eV": 0.25, "barrier_standard_error_is": "from the difference between a cell's two interfaces", "chemical_potentials_against_the_elements_eV": {"In": -0.36, "Ga": -0.49, "As": -0.36, "Gd": -0.98, "Si": -0.59}, "cells": [{"contact_face": "(11-20)", "contact_strains_percent": [2.1, -0.7], "area_angstrom2": 98.4, "formula": "As55Ga26Gd32In28Si40", "electron_barrier_eV": -0.05, "hole_barrier_eV": 0.57, "interface_energy_J_per_m2": -0.17, "rough_electron_barriers_at_the_semiconductors_upper_and_lower_faces_from_the_field_in_its_middle_eV": [0.2, -0.3], "k_mesh": [4, 2, 1], "largest_force_eV_per_angstrom": 0.109, "relaxation_settled": true, "thickest_mixed_layer_angstrom": 1.1, "contact_atoms": 72, "contact_atoms_over_3.6_angstrom_from_the_semiconductors": 44, "structure_from_the_learned_potential": {"lattice_angstrom": [[8.308, 0.0, 0.0], [0.0, 11.84, 0.0], [-4.169, 1.224, 43.793]], "species": ["Si", "Si", "Si", "Si", "Si", "Si", "Si", "Si", "Si", "Si", "Gd", "Gd", "Gd", "Gd", "Gd", "Gd", "Gd", "Gd", "In", "In", "In", "In", "As", "As", "As", "As", "As", "As", "Ga", "Ga", "As", "As", "Ga", "Ga", "As", "As", "As", "As", "In", "In", "In", "In", "Ga", "Ga", "Ga", "Ga", "As", "As", "As", "As", "As", "In", "As", "In", "As", "In", "As", "In", "Ga", "As", "Ga", "As", "Ga", "As", "Ga", "As", "As", "In", "As", "In", "As", "In", "As", "In", "Ga", "As", "Ga", "As", "Ga", "As", "Ga", "As", "As", "In", "As", "In", "As", "In", "As", "In", "Ga", "As", "Ga", "As", "Ga", "As", "Ga", "As", "As", "As", "As", "As", "In", "In", "In", "In", "Ga", "Ga", "As", "As", "Ga", "Ga", "As", "As", "In", "In", "In", "In", "As", "As", "Ga", "As", "As", "As", "As", "Gd", "Gd", "Gd", "Gd", "Gd", "Gd", "Si", "Ga", "As", "Si", "Si", "Si", "Si", "Si", "Si", "Si", "Gd", "Gd", "Gd", "Gd", "Gd", "Gd", "Si", "Si", "Si", "Si", "Si", "Si", "Si", "Si", "Si", "Si", "Gd", "Gd", "Gd", "Gd", "Gd", "Gd", "Si", "Si", "Si", "Si", "Si", "Si", "Si", "Si", "Si", "Si", "Gd", "Gd", "Gd", "Gd", "Gd", "Gd", "Si", "Si"], "cartesian_positions_angstrom": [[2.089, 10.355, -18.406], [6.244, 10.348, -18.404], [6.241, 2.352, -18.331], [2.086, 2.351, -18.334], [6.245, 8.265, -17.232], [2.091, 8.267, -17.229], [2.089, 4.456, -17.154], [6.243, 4.454, -17.162], [2.087, 0.381, -16.866], [6.242, 0.38, -16.871], [4.166, 10.172, -16.304], [8.321, 10.171, -16.303], [4.167, 6.353, -16.263], [8.317, 6.354, -16.261], [4.164, 2.484, -16.218], [8.319, 2.485, -16.218], [6.242, 11.985, -13.969], [2.089, 11.985, -13.968], [6.245, 8.111, -13.954], [2.08, 8.109, -13.954], [2.084, 3.31, -13.853], [6.237, 3.311, -13.857], [4.16, 4.936, -13.689], [8.315, 4.935, -13.688], [4.166, 10.173, -13.364], [0.011, 10.176, -13.361], [6.242, 1.487, -11.528], [2.089, 1.487, -11.527], [4.165, 5.913, -11.394], [8.318, 5.912, -11.393], [6.243, 7.259, -11.436], [2.088, 7.258, -11.435], [4.165, 11.834, -11.345], [0.01, 11.836, -11.344], [4.16, 4.541, -9.346], [0.006, 4.54, -9.345], [4.161, 10.47, -9.31], [0.006, 10.471, -9.31], [6.237, 8.876, -9.396], [2.083, 8.877, -9.397], [6.236, 2.971, -9.314], [2.083, 2.971, -9.313], [0.003, 5.928, -7.26], [4.157, 5.928, -7.26], [4.156, 11.838, -7.245], [0.002, 11.838, -7.245], [2.081, 7.295, -7.295], [6.235, 7.295, -7.294], [6.234, 1.35, -7.274], [2.08, 1.349, -7.273], [0.0, 10.478, -5.193], [6.231, 8.88, -5.193], [0.0, 4.557, -5.193], [6.231, 2.96, -5.193], [4.154, 10.478, -5.193], [2.077, 8.88, -5.193], [4.154, 4.557, -5.193], [2.077, 2.96, -5.193], [0.0, 0.0, -3.116], [6.231, 7.283, -3.116], [0.0, 5.92, -3.116], [6.231, 1.363, -3.116], [4.154, 0.0, -3.116], [2.077, 7.283, -3.116], [4.154, 5.92, -3.116], [2.077, 1.363, -3.116], [0.0, 10.478, -1.038], [6.231, 8.88, -1.038], [0.0, 4.557, -1.038], [6.231, 2.96, -1.038], [4.154, 10.478, -1.038], [2.077, 8.88, -1.038], [4.154, 4.557, -1.038], [2.077, 2.96, -1.038], [0.0, 0.0, 1.038], [6.231, 7.283, 1.038], [0.0, 5.92, 1.038], [6.231, 1.363, 1.038], [4.154, 0.0, 1.038], [2.077, 7.283, 1.038], [4.154, 5.92, 1.038], [2.077, 1.363, 1.038], [0.0, 10.478, 3.116], [6.231, 8.88, 3.116], [0.0, 4.557, 3.116], [6.231, 2.96, 3.116], [4.154, 10.478, 3.116], [2.077, 8.88, 3.116], [4.154, 4.557, 3.116], [2.077, 2.96, 3.116], [0.0, 0.0, 5.193], [6.231, 7.283, 5.193], [0.0, 5.92, 5.193], [6.231, 1.363, 5.193], [4.154, 0.0, 5.193], [2.077, 7.283, 5.193], [4.154, 5.92, 5.193], [2.077, 1.363, 5.193], [8.271, 4.454, 7.176], [4.189, 4.455, 7.174], [8.305, 10.552, 7.313], [4.149, 10.553, 7.313], [6.227, 8.986, 7.189], [2.073, 8.977, 7.206], [2.075, 2.889, 7.36], [6.228, 2.773, 7.425], [8.261, 5.929, 9.089], [4.188, 5.926, 9.093], [2.072, 7.239, 9.154], [6.225, 7.3, 9.183], [8.201, 11.838, 9.472], [4.252, 11.835, 9.474], [2.074, 1.299, 9.555], [6.226, 1.473, 9.761], [0.18, 4.563, 11.293], [3.971, 4.545, 11.29], [2.078, 8.787, 11.24], [6.231, 8.722, 11.355], [8.303, 10.32, 11.608], [4.159, 10.321, 11.61], [2.062, 2.594, 11.651], [2.07, 6.283, 12.738], [6.225, 1.621, 13.133], [6.222, 5.55, 13.042], [2.073, 1.603, 13.833], [4.212, 7.656, 14.177], [8.236, 7.659, 14.174], [8.25, 11.579, 14.25], [4.204, 11.58, 14.25], [8.226, 3.53, 14.284], [4.225, 3.531, 14.284], [2.072, 9.62, 15.121], [2.071, 5.559, 15.148], [6.228, 9.474, 15.224], [6.23, 1.66, 15.483], [6.227, 5.818, 15.452], [2.072, 7.623, 16.366], [2.072, 3.474, 16.436], [2.073, 11.622, 16.44], [6.225, 3.717, 16.575], [6.227, 11.487, 16.618], [4.125, 1.658, 17.613], [8.328, 1.658, 17.615], [4.098, 5.563, 17.576], [8.352, 5.564, 17.579], [4.108, 9.61, 17.575], [8.344, 9.61, 17.578], [6.224, 7.567, 18.376], [2.072, 7.579, 18.686], [6.227, 11.886, 18.957], [2.074, 11.707, 18.828], [6.228, 3.314, 18.923], [2.074, 3.454, 18.842], [6.226, 9.566, 19.764], [2.073, 9.584, 19.868], [6.226, 5.599, 19.787], [2.072, 5.577, 19.896], [4.184, 7.584, 20.858], [8.267, 7.585, 20.856], [4.144, 11.436, 20.967], [8.31, 11.434, 20.967], [4.15, 3.741, 20.986], [8.304, 3.741, 20.985], [6.228, 1.67, 21.55], [2.073, 1.682, 21.61], [6.227, 5.841, 22.193], [2.072, 5.976, 22.258], [6.228, 9.346, 22.159], [2.074, 9.211, 22.227], [6.228, 3.574, 23.099], [2.074, 3.617, 23.102], [6.226, 11.611, 23.053], [2.072, 11.571, 23.056], [4.142, 1.669, 24.24], [8.315, 1.669, 24.24], [4.154, 5.541, 24.328], [8.299, 5.541, 24.328], [4.156, 9.594, 24.285], [8.299, 9.594, 24.284], [6.226, 7.561, 25.079], [2.072, 7.563, 25.068]]}, "structure_relaxed_in_r2scan": {"lattice_angstrom": [[8.308, 0.0, 0.0], [0.0, 11.84, 0.0], [-4.171, 1.171, 43.912]], "species": ["Si", "Si", "Si", "Si", "Si", "Si", "Si", "Si", "Si", "Si", "Gd", "Gd", "Gd", "Gd", "Gd", "Gd", "Gd", "Gd", "In", "In", "In", "In", "As", "As", "As", "As", "As", "As", "Ga", "Ga", "As", "As", "Ga", "Ga", "As", "As", "As", "As", "In", "In", "In", "In", "Ga", "Ga", "Ga", "Ga", "As", "As", "As", "As", "As", "In", "As", "In", "As", "In", "As", "In", "Ga", "As", "Ga", "As", "Ga", "As", "Ga", "As", "As", "In", "As", "In", "As", "In", "As", "In", "Ga", "As", "Ga", "As", "Ga", "As", "Ga", "As", "As", "In", "As", "In", "As", "In", "As", "In", "Ga", "As", "Ga", "As", "Ga", "As", "Ga", "As", "As", "As", "As", "As", "In", "In", "In", "In", "Ga", "Ga", "As", "As", "Ga", "Ga", "As", "As", "In", "In", "In", "In", "As", "As", "Ga", "As", "As", "As", "As", "Gd", "Gd", "Gd", "Gd", "Gd", "Gd", "Si", "Ga", "As", "Si", "Si", "Si", "Si", "Si", "Si", "Si", "Gd", "Gd", "Gd", "Gd", "Gd", "Gd", "Si", "Si", "Si", "Si", "Si", "Si", "Si", "Si", "Si", "Si", "Gd", "Gd", "Gd", "Gd", "Gd", "Gd", "Si", "Si", "Si", "Si", "Si", "Si", "Si", "Si", "Si", "Si", "Gd", "Gd", "Gd", "Gd", "Gd", "Gd", "Si", "Si"], "cartesian_positions_angstrom": [[2.088, 10.329, -18.454], [6.242, 10.315, -18.436], [6.242, 2.402, -18.38], [2.088, 2.379, -18.404], [6.243, 8.258, -17.229], [2.089, 8.267, -17.213], [2.088, 4.449, -17.153], [6.242, 4.467, -17.156], [2.088, 0.372, -16.936], [6.242, 0.375, -16.943], [4.165, 10.181, -16.316], [8.319, 10.181, -16.316], [4.167, 6.366, -16.271], [8.318, 6.367, -16.27], [4.162, 2.452, -16.206], [8.321, 2.451, -16.206], [6.24, 11.966, -13.969], [2.087, 11.961, -13.968], [6.241, 8.17, -13.974], [2.08, 8.178, -13.981], [2.086, 3.283, -13.823], [6.24, 3.286, -13.827], [4.162, 4.919, -13.682], [8.317, 4.918, -13.681], [4.166, 10.156, -13.306], [0.006, 10.158, -13.305], [6.239, 1.473, -11.493], [2.086, 1.47, -11.49], [4.162, 5.915, -11.406], [8.317, 5.915, -11.405], [6.24, 7.262, -11.441], [2.085, 7.264, -11.448], [4.163, 11.832, -11.338], [0.008, 11.834, -11.338], [4.159, 4.548, -9.344], [0.006, 4.547, -9.343], [4.16, 10.477, -9.304], [0.006, 10.478, -9.304], [6.237, 8.879, -9.402], [2.082, 8.879, -9.406], [6.236, 2.979, -9.31], [2.083, 2.977, -9.308], [0.003, 5.927, -7.264], [4.157, 5.927, -7.264], [4.157, 11.84, -7.246], [0.003, 11.84, -7.246], [2.08, 7.297, -7.296], [6.234, 7.296, -7.294], [6.234, 1.353, -7.271], [2.08, 1.352, -7.27], [0.0, 10.478, -5.193], [6.231, 8.88, -5.193], [0.0, 4.557, -5.193], [6.231, 2.96, -5.193], [4.154, 10.478, -5.193], [2.077, 8.88, -5.193], [4.154, 4.557, -5.193], [2.077, 2.96, -5.193], [0.0, 0.0, -3.116], [6.231, 7.283, -3.116], [0.0, 5.92, -3.116], [6.231, 1.363, -3.116], [4.154, 0.0, -3.116], [2.077, 7.283, -3.116], [4.154, 5.92, -3.116], [2.077, 1.363, -3.116], [0.0, 10.478, -1.038], [6.231, 8.88, -1.038], [0.0, 4.557, -1.038], [6.231, 2.96, -1.038], [4.154, 10.478, -1.038], [2.077, 8.88, -1.038], [4.154, 4.557, -1.038], [2.077, 2.96, -1.038], [0.0, 0.0, 1.038], [6.231, 7.283, 1.038], [0.0, 5.92, 1.038], [6.231, 1.363, 1.038], [4.154, 0.0, 1.038], [2.077, 7.283, 1.038], [4.154, 5.92, 1.038], [2.077, 1.363, 1.038], [0.0, 10.478, 3.116], [6.231, 8.88, 3.116], [0.0, 4.557, 3.116], [6.231, 2.96, 3.116], [4.154, 10.478, 3.116], [2.077, 8.88, 3.116], [4.154, 4.557, 3.116], [2.077, 2.96, 3.116], [0.0, 0.0, 5.193], [6.231, 7.283, 5.193], [0.0, 5.92, 5.193], [6.231, 1.363, 5.193], [4.154, 0.0, 5.193], [2.077, 7.283, 5.193], [4.154, 5.92, 5.193], [2.077, 1.363, 5.193], [8.279, 4.449, 7.166], [4.18, 4.449, 7.165], [8.304, 10.556, 7.298], [4.153, 10.556, 7.298], [6.229, 8.989, 7.197], [2.075, 8.98, 7.209], [2.075, 2.878, 7.367], [6.229, 2.786, 7.425], [8.257, 5.932, 9.098], [4.198, 5.93, 9.099], [2.074, 7.232, 9.139], [6.227, 7.312, 9.174], [8.2, 11.83, 9.468], [4.256, 11.83, 9.468], [2.074, 1.285, 9.55], [6.228, 1.482, 9.757], [0.133, 4.54, 11.259], [4.012, 4.535, 11.258], [2.073, 8.79, 11.212], [6.227, 8.704, 11.368], [8.297, 10.302, 11.587], [4.157, 10.301, 11.588], [2.07, 2.64, 11.621], [2.074, 6.211, 12.742], [6.226, 1.624, 13.081], [6.225, 5.5, 12.94], [2.071, 1.619, 13.786], [4.21, 7.657, 14.166], [8.243, 7.657, 14.165], [8.239, 11.606, 14.23], [4.213, 11.607, 14.229], [8.224, 3.529, 14.253], [4.228, 3.529, 14.253], [2.072, 9.646, 15.088], [2.071, 5.579, 15.174], [6.227, 9.505, 15.242], [6.225, 1.663, 15.44], [6.225, 5.813, 15.373], [2.072, 7.667, 16.359], [2.072, 3.436, 16.346], [2.072, 11.648, 16.384], [6.226, 3.749, 16.543], [6.226, 11.486, 16.611], [4.14, 1.672, 17.585], [8.311, 1.672, 17.585], [4.097, 5.608, 17.559], [8.355, 5.607, 17.559], [4.096, 9.603, 17.584], [8.355, 9.604, 17.584], [6.226, 7.583, 18.491], [2.071, 7.579, 18.684], [6.225, 11.878, 18.954], [2.071, 11.623, 18.759], [6.225, 3.358, 18.898], [2.071, 3.59, 18.727], [6.226, 9.603, 19.784], [2.072, 9.57, 19.871], [6.226, 5.592, 19.787], [2.072, 5.609, 19.907], [4.182, 7.582, 20.896], [8.269, 7.582, 20.897], [4.129, 11.455, 20.968], [8.321, 11.456, 20.969], [4.131, 3.731, 20.991], [8.32, 3.731, 20.992], [6.224, 1.679, 21.585], [2.071, 1.68, 21.802], [6.226, 5.731, 22.169], [2.071, 5.851, 22.272], [6.226, 9.439, 22.166], [2.072, 9.323, 22.221], [6.224, 3.556, 23.142], [2.07, 3.627, 23.186], [6.225, 11.626, 23.099], [2.071, 11.544, 23.139], [4.136, 1.625, 24.349], [8.313, 1.625, 24.349], [4.163, 5.507, 24.388], [8.287, 5.507, 24.388], [4.156, 9.593, 24.337], [8.295, 9.593, 24.337], [6.225, 7.536, 25.247], [2.071, 7.531, 25.202]]}}], "notes_on_the_results": {"notes": ["at electron barriers under 0.17 eV the Fermi level is inside r²SCAN's own conduction band, whose electrons may hold the barrier up", "a negative interface energy may mean that the two crystals gain by reacting, or may come from where a free chemical potential was put in its range. The barrier is that of the arrangements found, and another search could give a different one", "the search could add or remove atoms at the chemical potentials given, as if from a reservoir, and the interface energy includes what that gained; had the two crystals been their only source, with pure elements left over or the alloy's proportions shifted, the same cells would give 0.50 J/m², or less if those elements reacted in turn", "the calculated gap is 0.2 to 0.4 eV narrower than the measured one"]}, "run_times": ["structure search with the learned potential PET-MAD (181 atoms): 599 s on 16 vCPUs (Intel Xeon).", "r²SCAN relaxation in our DFT code (181 atoms): 335 s on 60 vCPUs (AMD EPYC).", "r²SCAN single point in our DFT code (181 atoms): 369 s on 60 vCPUs (AMD EPYC)."]}